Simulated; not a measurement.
{"formula": "Ga2S3", "space_group": "Imm2", "property": "point defect", "of": {"defect": "N on S's site", "site": ["S", "4d", 0, 0.3337, 0.236]}, "method": {"name": "HSE06 supercell at one k-point, with the atoms held where r²SCAN left them after a search in PBEsol, and corrected for its size", "program": "VASP 6.6.1, with our DFT code for the band gap and the permittivities, and pydefect 0.10.1 for the correction", "known_error": "Only two deep acceptors' levels were checked, which were 0.06 and 0.13 eV deeper than measured; it binds localised holes less deeply than our study in r²SCAN, by up to 2 eV in the widest gaps."}, "notes": ["Charges from +1 to −1 were calculated, in a supercell of 50 atoms whose images lie 11.1 Å apart. There, at one mean-value k-point, away from Γ, VASP relaxed nine defect structures with PBEsol, and then, with r²SCAN, the best at each charge that the defect held. A relaxation stops, often at its first step in the second functional, once it is predicted to gain under 4 meV more in the first or 8 meV in the second, and that gain is counted. One that runs out of steps may have up to 50 meV left. The size correction (after Kumagai and Oba) uses a static permittivity of 7.8 to 11.1 by axis. Of two sites it is on the one that is lowest at a charge of −1, by 1.30 eV in PBEsol. Its other charges were started only there, and on another site its levels may differ.", "Only the nearest neighbours are listed, so longer bonds may be left out.", "The remaining notes are on the crystal's structure and ground state.", "The gap in r²SCAN is typically 20 to 30% too narrow, by our tests."], "caution": "Some of these results are doubtful; see the notes after them.", "structure": {"cell": {"a": 3.677, "b": 11.139, "c": 5.365}, "sites": [["Ga", "4d", 0, 0.1592, 0], ["S", "2a", 0, 0, 0.2434], ["S", "4d", 0, 0.3337, 0.236]], "relaxed_in": "r²SCAN", "starting_structure": "a calculated one from the Alexandria database"}, "values": {"host_band_gap_eV": 2.58, "stable_charges": [0, -1], "further_charges_may_be_stable": true, "transition_levels": [{"charges": "0/-1", "above_valence_band_eV": 0.43, "below_conduction_band_eV": 2.15}]}, "ground_state": {"method": "r²SCAN", "program": "our DFT code", "energy_above_hull_meV_per_atom": 0, "magnetic_order": "none"}, "notes_on_the_results": {"notes": ["VASP then ran HSE06 on two of the defect's structures and on the perfect cell, with the atoms held. Those are the states that were stable in r²SCAN or might become so, and the hybrid hasn't tested any other charge. The valence-band top is the perfect cell's highest level, moved by r²SCAN's step from its k-point to the true top, and the gap of 2.6 eV is HSE06's by our DFT code.", "As the Fermi level rises through the gap, the defect's charge goes from 0 to −1. (0/−1) lies 0.43 eV above the valence-band top and 2.15 eV below the conduction-band bottom. No positive state was found to be stable in the gap (but no starting structure put a second hole into the first one's distortion).", "Counting from the valence-band top, the study from r²SCAN's energies, in the same gap, has (0/−1) at 0.65 eV. That study's energy at a charge of 0 isn't plain r²SCAN's, whose self-interaction tends to spread a carrier. The trapped hole's energy is taken from its orbital, as calculated in the same structure without that carrier.", "At a charge of −1, it has 3 Ga at 1.88 Å, where S had 3 Ga at 2.32 Å, and lies 0.4 Å off the site. At a charge of 0, with one unpaired electron and 85% of the atoms' spin on two S, it has 3 Ga at 1.87 Å, where S had 3 Ga at 2.32 Å, and lies 0.4 Å off the site.", "With self-interaction taken out, the study in r²SCAN traps a hole 0.65 eV from the valence-band top, at a charge of 0. Methods can differ by half an eV or more on such a carrier, even on one structure.", "HSE06 often makes so wide a gap too narrow, by a few tenths of an eV or, in the widest, by over 2 eV, so levels may lie further from one edge or both than is given, and one just inside the true gap may be missed.", "Another form of this crystal is 3 meV per atom lower, so this one may be unstable to a distortion that this supercell can't hold."]}, "run_times": {"this_property": ["Our DFT code, r²SCAN single point (5 atoms, 72 k-points): 5 s on 4 vCPUs (AMD EPYC).", "Our DFT code, HSE06 single point with band energies (5 atoms, 72 k-points, bands at 2 k-points): 21 s on 16 vCPUs (AMD EPYC).", "Our DFT code, r²SCAN single point with band energies (5 atoms, 243 k-points, bands at 4 k-points): 7 s on 4 vCPUs (AMD EPYC).", "Our DFT code, r²SCAN DFPT Γ-point phonons, permittivity and Born charges with their ground state (5 atoms, 128 k-points, further k-points of its own for the field's response): 19 s on 16 vCPUs (AMD EPYC).", "pydefect, finite-size charge corrections, 19 runs: 2 to 3 s each on 4 vCPUs, summing to 49 s.", "Its runs, timed or not, include those on the perfect crystal, and the semilocal search for the defect's structures."]}}